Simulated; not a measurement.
{"material": "amorphous Be₂Y₂O₅ on GaN", "family": "amorphous insulators on GaN and silicon carbide", "design": {"channel": "GaN", "host": "Be", "guest": "Y", "share": 0.5, "nitrogen": 0}, "what": "one periodic stack of amorphous Be₂Y₂O₅ and GaN(0001), with two interfaces", "formula": "Be28Ga120Y28H18N120O79", "method": "Quenched from the melt with the learned potential PET-MAD, and partly relaxed in r²SCAN with the channel's inner planes held. The barriers use this stack's line-up, HSE06 edges for the channel, and dielectric-dependent PBE0 edges for the vibrating glass. The channel is two mirrored halves, whose backs are capped with hydrogen and face each other across a gap.", "check_against_measurements": {"summary": "Barriers for holes were compared with 18 photoemission values from three groups, mostly of simple oxides on GaN. A change of insulator within one group's values was 0.63 eV off, against 1.03 eV for predicting no change, but among the metal oxides alone it was hardly better than predicting no change. Barriers for electrons failed the same check (1.6 eV off, no better than no change), and oxynitrides, the interface's own dipole and the other properties are unchecked.", "properties": {"barrier for holes": {"bar": "missed, with an error in a change of 0.63 eV, where 0.5 was allowed and predicting no change gives 1.03", "least_change_taken_as_resolved": "0.65 eV"}}, "failed": {"barrier for electrons": "an error in a change of 1.63 eV, against a bar of 0.50 and 1.60 for predicting no change"}}, "known_limit": "Against 12 measured cases on GaN and SiC, ten of this method's conduction edges were within about 0.8 eV, as often high as low. MgO's was about 3 eV too low, and that of an oxide of Al and Ti 1.5 eV too high. So a change in the barrier for electrons between insulators was no better than predicting none.", "caveats": ["By our own rule, a cell is partly crystallised if its cations' strongest Bragg peak is over half a perfect crystal's. Glassy ones have 0.15 to 0.4 of it, and some lie between.", "The hybrid's gaps of these glasses can miss those of real films by about 2 eV either way. Silica's is 9.9 eV against a measured 8.9 (Afanas'ev and Stesmans, 2000), and MgO's barriers on GaN are 2.3 eV for holes and 0.1 for electrons, against a measured 1.2 and 2.8 (Supardan and colleagues, 2019)."], "quench_ps": 13.8, "partly_crystallised": false, "strongest_bragg_peak_of_the_cations": 0.179, "barriers_ev": {"electrons": 1.831, "holes": 1.593}, "r2scan_gap_at_one_k_point_ev": 2.34, "largest_force_left_ev_angstrom": 0.091, "structure_from_learned_potential": {"lattice_angstrom": [[9.567, 5.524, 0.0], [-9.567, 5.524, 0.0], [0.0, 0.0, 45.836]], "sites_fractional": [["Ga", 0.0033, 0.5009, 0.6118], ["Ga", 0.1642, 0.8319, 0.6126], ["Ga", 0.9935, 0.9994, 0.6122], ["Ga", 0.1656, 0.3284, 0.6116], ["Ga", 0.3339, 0.6652, 0.6115], ["Ga", 0.3225, 0.1586, 0.6128], ["Ga", 0.5063, 0.5015, 0.6121], ["Ga", 0.6685, 0.835, 0.6129], ["Ga", 0.4959, 0.9959, 0.6126], ["Ga", 0.6668, 0.3322, 0.6099], ["Ga", 0.8383, 0.6625, 0.6124], ["Ga", 0.8315, 0.1674, 0.6099], ["N", 0.1684, 0.6681, 0.598], ["N", 0.33, 0.9973, 0.5983], ["N", 0.162, 0.1624, 0.5973], ["N", 0.3348, 0.4977, 0.5987], ["N", 0.5005, 0.8312, 0.5987], ["N", 0.4938, 0.3275, 0.599], ["N", 0.6731, 0.6691, 0.5988], ["N", 0.8298, 0.9987, 0.5968], ["N", 0.6615, 0.1628, 0.5975], ["N", 0.8364, 0.4981, 0.5972], ["N", 0.9981, 0.8335, 0.5988], ["N", 0.0024, 0.3353, 0.598], ["Ga", 0.167, 0.6673, 0.5555], ["Ga", 0.3329, 0.9998, 0.5558], ["Ga", 0.1661, 0.1659, 0.5552], ["Ga", 0.3336, 0.4996, 0.5558], ["Ga", 0.5006, 0.8334, 0.5558], ["Ga", 0.4983, 0.3321, 0.5558], ["Ga", 0.668, 0.6676, 0.5559], ["Ga", 0.833, 0.9993, 0.5551], ["Ga", 0.6656, 0.1656, 0.5551], ["Ga", 0.8342, 0.5003, 0.555], ["Ga", 0.9998, 0.8337, 0.5559], ["Ga", 0.0006, 0.3339, 0.5553], ["N", 0.0, 0.5, 0.5415], ["N", 0.1667, 0.8333, 0.5415], ["N", 0.0, 0.0, 0.5415], ["N", 0.1667, 0.3333, 0.5415], ["N", 0.3333, 0.6667, 0.5415], ["N", 0.3333, 0.1667, 0.5415], ["N", 0.5, 0.5, 0.5415], ["N", 0.6667, 0.8333, 0.5415], ["N", 0.5, 0.0, 0.5415], ["N", 0.6667, 0.3333, 0.5415], ["N", 0.8333, 0.6667, 0.5415], ["N", 0.8333, 0.1667, 0.5415], ["Ga", 0.0, 0.5, 0.4988], ["Ga", 0.1667, 0.8333, 0.4988], ["Ga", 0.0, 0.0, 0.4988], ["Ga", 0.1667, 0.3333, 0.4988], ["Ga", 0.3333, 0.6667, 0.4988], ["Ga", 0.3333, 0.1667, 0.4988], ["Ga", 0.5, 0.5, 0.4988], ["Ga", 0.6667, 0.8333, 0.4988], ["Ga", 0.5, 0.0, 0.4988], ["Ga", 0.6667, 0.3333, 0.4988], ["Ga", 0.8333, 0.6667, 0.4988], ["Ga", 0.8333, 0.1667, 0.4988], ["N", 0.1667, 0.6667, 0.4848], ["N", 0.3333, 1.0, 0.4848], ["N", 0.1667, 0.1667, 0.4848], ["N", 0.3333, 0.5, 0.4848], ["N", 0.5, 0.8333, 0.4848], ["N", 0.5, 0.3333, 0.4848], ["N", 0.6667, 0.6667, 0.4848], ["N", 0.8333, 1.0, 0.4848], ["N", 0.6667, 0.1667, 0.4848], ["N", 0.8333, 0.5, 0.4848], ["N", 0.0, 0.8333, 0.4848], ["N", 1.0, 0.3333, 0.4848], ["Ga", 0.1667, 0.6667, 0.4421], ["Ga", 0.3333, 1.0, 0.4421], ["Ga", 0.1667, 0.1667, 0.4421], ["Ga", 0.3333, 0.5, 0.4421], ["Ga", 0.5, 0.8333, 0.4421], ["Ga", 0.5, 0.3333, 0.4421], ["Ga", 0.6667, 0.6667, 0.4421], ["Ga", 0.8333, 1.0, 0.4421], ["Ga", 0.6667, 0.1667, 0.4421], ["Ga", 0.8333, 0.5, 0.4421], ["Ga", 0.0, 0.8333, 0.4421], ["Ga", 1.0, 0.3333, 0.4421], ["N", 0.0, 0.5, 0.4282], ["N", 0.1667, 0.8333, 0.4282], ["N", 0.0, 0.0, 0.4282], ["N", 0.1667, 0.3333, 0.4282], ["N", 0.3333, 0.6667, 0.4282], ["N", 0.3333, 0.1667, 0.4282], ["N", 0.5, 0.5, 0.4282], ["N", 0.6667, 0.8333, 0.4282], ["N", 0.5, 0.0, 0.4282], ["N", 0.6667, 0.3333, 0.4282], ["N", 0.8333, 0.6667, 0.4282], ["N", 0.8333, 0.1667, 0.4282], ["Ga", 0.0, 0.5, 0.3855], ["Ga", 0.1667, 0.8333, 0.3855], ["Ga", 0.0, 0.0, 0.3855], ["Ga", 0.1667, 0.3333, 0.3855], ["Ga", 0.3333, 0.6667, 0.3855], ["Ga", 0.3333, 0.1667, 0.3855], ["Ga", 0.5, 0.5, 0.3855], ["Ga", 0.6667, 0.8333, 0.3855], ["Ga", 0.5, 0.0, 0.3855], ["Ga", 0.6667, 0.3333, 0.3855], ["Ga", 0.8333, 0.6667, 0.3855], ["Ga", 0.8333, 0.1667, 0.3855], ["N", 0.1667, 0.6667, 0.3715], ["N", 0.3333, 1.0, 0.3715], ["N", 0.1667, 0.1667, 0.3715], ["N", 0.3333, 0.5, 0.3715], ["N", 0.5, 0.8333, 0.3715], ["N", 0.5, 0.3333, 0.3715], ["N", 0.6667, 0.6667, 0.3715], ["N", 0.8333, 1.0, 0.3715], ["N", 0.6667, 0.1667, 0.3715], ["N", 0.8333, 0.5, 0.3715], ["N", 0.0, 0.8333, 0.3715], ["N", 1.0, 0.3333, 0.3715], ["H", 0.3333, 1.0, 0.3493], ["H", 0.1667, 0.1667, 0.3493], ["H", 0.3333, 0.5, 0.3493], ["H", 0.5, 0.8333, 0.3493], ["H", 0.6667, 0.6667, 0.3493], ["H", 0.6667, 0.1667, 0.3493], ["H", 0.8333, 0.5, 0.3493], ["H", 0.0, 0.8333, 0.3493], ["H", 1.0, 0.3333, 0.3493], ["Ga", 0.9975, 0.5002, 0.9971], ["Ga", 0.1664, 0.8383, 0.0015], ["Ga", 0.0031, 0.002, 0.999], ["Ga", 0.163, 0.3302, 0.9979], ["Ga", 0.3381, 0.6698, 0.9974], ["Ga", 0.3324, 0.1691, 0.0043], ["Ga", 0.5103, 0.5059, 1.0], ["Ga", 0.6689, 0.8332, 0.9985], ["Ga", 0.4999, 0.0019, 0.0019], ["Ga", 0.6677, 0.3348, 0.0016], ["Ga", 0.8395, 0.6702, 0.002], ["Ga", 0.827, 0.1708, 0.9971], ["N", 0.1681, 0.6678, 0.0117], ["N", 0.3333, 0.0006, 0.0157], ["N", 0.1625, 0.1683, 0.015], ["N", 0.335, 0.5002, 0.0114], ["N", 0.5017, 0.8332, 0.0132], ["N", 0.502, 0.3369, 0.0151], ["N", 0.6724, 0.671, 0.0152], ["N", 0.8348, 0.005, 0.0113], ["N", 0.6665, 0.1675, 0.0152], ["N", 0.836, 0.5019, 0.0139], ["N", 0.0017, 0.8381, 0.0154], ["N", 0.997, 0.3342, 0.0125], ["Ga", 0.1668, 0.666, 0.0556], ["Ga", 0.3335, 0.9997, 0.0576], ["Ga", 0.1649, 0.167, 0.057], ["Ga", 0.3333, 0.4997, 0.0554], ["Ga", 0.5003, 0.8325, 0.0561], ["Ga", 0.5009, 0.3346, 0.0573], ["Ga", 0.6673, 0.6674, 0.057], ["Ga", 0.8336, 0.0012, 0.0552], ["Ga", 0.6675, 0.1667, 0.057], ["Ga", 0.8345, 0.5003, 0.0566], ["Ga", 0.0003, 0.8345, 0.0573], ["Ga", 0.9991, 0.3332, 0.0554], ["N", 0.0, 0.5, 0.0706], ["N", 0.1667, 0.8333, 0.0706], ["N", 0.0, 0.0, 0.0706], ["N", 0.1667, 0.3333, 0.0706], ["N", 0.3333, 0.6667, 0.0706], ["N", 0.3333, 0.1667, 0.0706], ["N", 0.5, 0.5, 0.0706], ["N", 0.6667, 0.8333, 0.0706], ["N", 0.5, 0.0, 0.0706], ["N", 0.6667, 0.3333, 0.0706], ["N", 0.8333, 0.6667, 0.0706], ["N", 0.8333, 0.1667, 0.0706], ["Ga", 0.0, 0.5, 0.1133], ["Ga", 0.1667, 0.8333, 0.1133], ["Ga", 0.0, 0.0, 0.1133], ["Ga", 0.1667, 0.3333, 0.1133], ["Ga", 0.3333, 0.6667, 0.1133], ["Ga", 0.3333, 0.1667, 0.1133], ["Ga", 0.5, 0.5, 0.1133], ["Ga", 0.6667, 0.8333, 0.1133], ["Ga", 0.5, 0.0, 0.1133], ["Ga", 0.6667, 0.3333, 0.1133], ["Ga", 0.8333, 0.6667, 0.1133], ["Ga", 0.8333, 0.1667, 0.1133], ["N", 0.1667, 0.6667, 0.1273], ["N", 0.3333, 1.0, 0.1273], ["N", 0.1667, 0.1667, 0.1273], ["N", 0.3333, 0.5, 0.1273], ["N", 0.5, 0.8333, 0.1273], ["N", 0.5, 0.3333, 0.1273], ["N", 0.6667, 0.6667, 0.1273], ["N", 0.8333, 1.0, 0.1273], ["N", 0.6667, 0.1667, 0.1273], ["N", 0.8333, 0.5, 0.1273], ["N", 0.0, 0.8333, 0.1273], ["N", 1.0, 0.3333, 0.1273], ["Ga", 0.1667, 0.6667, 0.17], ["Ga", 0.3333, 1.0, 0.17], ["Ga", 0.1667, 0.1667, 0.17], ["Ga", 0.3333, 0.5, 0.17], ["Ga", 0.5, 0.8333, 0.17], ["Ga", 0.5, 0.3333, 0.17], ["Ga", 0.6667, 0.6667, 0.17], ["Ga", 0.8333, 1.0, 0.17], ["Ga", 0.6667, 0.1667, 0.17], ["Ga", 0.8333, 0.5, 0.17], ["Ga", 0.0, 0.8333, 0.17], ["Ga", 1.0, 0.3333, 0.17], ["N", 0.0, 0.5, 0.184], ["N", 0.1667, 0.8333, 0.184], ["N", 0.0, 0.0, 0.184], ["N", 0.1667, 0.3333, 0.184], ["N", 0.3333, 0.6667, 0.184], ["N", 0.3333, 0.1667, 0.184], ["N", 0.5, 0.5, 0.184], ["N", 0.6667, 0.8333, 0.184], ["N", 0.5, 0.0, 0.184], ["N", 0.6667, 0.3333, 0.184], ["N", 0.8333, 0.6667, 0.184], ["N", 0.8333, 0.1667, 0.184], ["Ga", 0.0, 0.5, 0.2267], ["Ga", 0.1667, 0.8333, 0.2267], ["Ga", 0.0, 0.0, 0.2267], ["Ga", 0.1667, 0.3333, 0.2267], ["Ga", 0.3333, 0.6667, 0.2267], ["Ga", 0.3333, 0.1667, 0.2267], ["Ga", 0.5, 0.5, 0.2267], ["Ga", 0.6667, 0.8333, 0.2267], ["Ga", 0.5, 0.0, 0.2267], ["Ga", 0.6667, 0.3333, 0.2267], ["Ga", 0.8333, 0.6667, 0.2267], ["Ga", 0.8333, 0.1667, 0.2267], ["N", 0.1667, 0.6667, 0.2406], ["N", 0.3333, 1.0, 0.2406], ["N", 0.1667, 0.1667, 0.2406], ["N", 0.3333, 0.5, 0.2406], ["N", 0.5, 0.8333, 0.2406], ["N", 0.5, 0.3333, 0.2406], ["N", 0.6667, 0.6667, 0.2406], ["N", 0.8333, 1.0, 0.2406], ["N", 0.6667, 0.1667, 0.2406], ["N", 0.8333, 0.5, 0.2406], ["N", 0.0, 0.8333, 0.2406], ["N", 1.0, 0.3333, 0.2406], ["H", 0.3333, 1.0, 0.2629], ["H", 0.1667, 0.1667, 0.2629], ["H", 0.3333, 0.5, 0.2629], ["H", 0.5, 0.8333, 0.2629], ["H", 0.6667, 0.6667, 0.2629], ["H", 0.6667, 0.1667, 0.2629], ["H", 0.8333, 0.5, 0.2629], ["H", 0.0, 0.8333, 0.2629], ["H", 1.0, 0.3333, 0.2629], ["O", 0.2696, 0.0474, 0.9176], ["Y", 0.4791, 0.3105, 0.9371], ["Y", 0.4686, 0.8203, 0.6855], ["O", 0.0274, 0.9966, 0.9574], ["O", 0.3411, 0.7788, 0.7265], ["O", 0.7244, 0.6813, 0.9165], ["O", 0.6002, 0.9747, 0.8525], ["O", 0.4001, 0.7406, 0.8158], ["O", 0.8583, 0.8545, 0.8085], ["O", 0.5688, 0.0191, 0.7082], ["O", 0.5948, 0.2117, 0.8226], ["Y", 0.6656, 0.8956, 0.8127], ["Y", 0.8887, 0.3175, 0.7791], ["O", 0.0115, 0.728, 0.8147], ["Y", 0.152, 0.5809, 0.7352], ["O", 0.7718, 0.2433, 0.8657], ["O", 0.8705, 0.4247, 0.8224], ["Be", 0.4596, 0.3053, 0.7372], ["O", 0.4697, 0.9155, 0.8987], ["Y", 0.3544, 0.7274, 0.8647], ["Be", 0.5948, 0.1037, 0.8009], ["O", 0.2644, 0.9818, 0.7007], ["O", 0.4117, 0.4331, 0.9102], ["Y", 0.4989, 0.5851, 0.7478], ["O", 0.0527, 0.9302, 0.8507], ["Y", 0.96, 0.1419, 0.9317], ["O", 0.1586, 0.8717, 0.9616], ["Be", 0.7163, 0.3603, 0.7201], ["Be", 0.2034, 0.0963, 0.894], ["Be", 0.201, 0.0398, 0.9494], ["O", 0.2839, 0.9081, 0.8516], ["Y", 0.0093, 0.3712, 0.8558], ["Y", 0.3604, 0.4572, 0.6788], ["O", 0.8583, 0.0476, 0.8447], ["O", 0.6499, 0.7515, 0.775], ["Be", 0.9269, 0.7911, 0.8301], ["Y", 0.4528, 0.2629, 0.7979], ["Y", 0.4124, 0.3977, 0.8639], ["O", 0.8255, 0.059, 0.6972], ["O", 0.1987, 0.6838, 0.9021], ["O", 0.2685, 0.486, 0.8592], ["Y", 0.5123, 0.1066, 0.8723], ["O", 0.8325, 0.1604, 0.6492], ["O", 0.6798, 0.3451, 0.6496], ["O", 0.034, 0.5255, 0.6527], ["Y", 0.719, 0.6948, 0.681], ["O", 0.3307, 0.1707, 0.7575], ["O", 0.718, 0.4899, 0.6992], ["Be", 0.7265, 0.3303, 0.8412], ["O", 0.0703, 0.5977, 0.7812], ["Y", 0.5158, 0.6526, 0.9263], ["O", 0.5404, 0.2391, 0.723], ["Be", 0.0048, 0.837, 0.9483], ["O", 0.8931, 0.8649, 0.7053], ["O", 0.7252, 0.0973, 0.7913], ["Y", 0.2664, 0.8389, 0.8054], ["Be", 0.7398, 0.5082, 0.76], ["O", 0.8527, 0.5429, 0.8975], ["O", 0.0574, 0.308, 0.8118], ["Y", 0.9743, 0.298, 0.6854], ["O", 0.8377, 0.6944, 0.8573], ["O", 0.5676, 0.5244, 0.9609], ["O", 0.7697, 0.2674, 0.701], ["Y", 0.0593, 0.8391, 0.7208], ["O", 0.853, 0.6715, 0.7661], ["Be", 0.9396, 0.0196, 0.7018], ["O", 0.5261, 0.6639, 0.7027], ["Be", 0.7587, 0.5438, 0.8704], ["O", 0.0696, 0.0763, 0.77], ["O", 0.0908, 0.1549, 0.6994], ["O", 0.1533, 0.8738, 0.7653], ["O", 0.4976, 0.0152, 0.962], ["O", 0.3148, 0.1737, 0.9651], ["Y", 0.1712, 0.2623, 0.7426], ["O", 0.0438, 0.6581, 0.7016], ["Be", 0.2335, 0.9695, 0.6678], ["O", 0.0115, 0.3289, 0.739], ["O", 0.1697, 0.3053, 0.652], ["Y", 0.0321, 0.0846, 0.8167], ["Be", 0.8215, 0.0197, 0.6606], ["Y", 0.8711, 0.8928, 0.8834], ["Be", 0.0035, 0.7091, 0.7803], ["Be", 0.7618, 0.0855, 0.8642], ["O", 0.1842, 0.4929, 0.6939], ["O", 0.998, 0.3376, 0.9051], ["O", 0.2386, 0.0635, 0.8102], ["O", 0.6754, 0.7979, 0.9597], ["O", 0.5921, 0.2011, 0.9157], ["O", 0.7873, 0.4049, 0.752], ["Y", 0.1577, 0.5002, 0.933], ["Be", 0.0228, 0.6661, 0.6671], ["O", 0.8667, 0.6989, 0.9613], ["O", 0.3452, 0.678, 0.9556], ["O", 0.99, 0.4955, 0.9565], ["O", 0.2711, 0.1186, 0.6532], ["O", 0.3262, 0.6508, 0.6524], ["Y", 0.2687, 0.5049, 0.8094], ["Be", 0.2233, 0.0187, 0.8446], ["O", 0.3867, 0.3983, 0.8154], ["O", 0.7622, 0.0119, 0.8971], ["O", 0.1417, 0.8215, 0.6532], ["O", 0.4707, 0.9846, 0.6525], ["Be", 0.6226, 0.1511, 0.95], ["Be", 0.7245, 0.1113, 0.7064], ["Be", 0.1913, 0.0408, 0.7753], ["O", 0.6347, 0.4058, 0.8592], ["O", 0.2843, 0.499, 0.761], ["Be", 0.0043, 0.5762, 0.8166], ["O", 0.063, 0.0932, 0.8973], ["O", 0.9924, 0.8069, 0.9131], ["O", 0.7889, 0.1696, 0.9558], ["Be", 0.7561, 0.4788, 0.6677], ["O", 0.4531, 0.0146, 0.7855], ["O", 0.5721, 0.4366, 0.7622], ["Be", 0.8542, 0.6633, 0.9173], ["Y", 0.8186, 0.3565, 0.922], ["Y", 0.4042, 0.0046, 0.7385], ["O", 0.3837, 0.3754, 0.72], ["Y", 0.5428, 0.1763, 0.6781], ["Be", 0.1278, 0.1473, 0.6643], ["Y", 0.0645, 0.739, 0.8735], ["O", 0.8579, 0.6324, 0.6533], ["O", 0.5394, 0.5257, 0.6515], ["O", 0.117, 0.6001, 0.8418], ["O", 0.6891, 0.8608, 0.6538], ["Be", 0.7907, 0.7607, 0.781], ["Be", 0.7234, 0.6863, 0.9524], ["Be", 0.6024, 0.9084, 0.8871], ["Y", 0.3261, 0.8719, 0.9334], ["O", 0.3083, 0.1603, 0.8657], ["Be", 0.1799, 0.5691, 0.6661], ["O", 0.6589, 0.312, 0.9619], ["O", 0.5489, 0.7431, 0.8823], ["O", 0.9772, 0.0244, 0.652], ["O", 0.1307, 0.3164, 0.9581]]}, "structure_after_r2scan": {"lattice_angstrom": [[9.567, 5.524, 0.0], [-9.567, 5.524, 0.0], [0.0, 0.0, 45.836]], "sites_fractional": [["Ga", 0.004, 0.5013, 0.6121], ["Ga", 0.1656, 0.8324, 0.6123], ["Ga", 0.9952, 0.9996, 0.6125], ["Ga", 0.1665, 0.3268, 0.6119], ["Ga", 0.3343, 0.6648, 0.6118], ["Ga", 0.3306, 0.1597, 0.6124], ["Ga", 0.5073, 0.5015, 0.6123], ["Ga", 0.6696, 0.8353, 0.613], ["Ga", 0.4975, 0.9951, 0.6128], ["Ga", 0.6679, 0.3325, 0.6106], ["Ga", 0.8383, 0.6624, 0.6126], ["Ga", 0.833, 0.1679, 0.6105], ["N", 0.169, 0.6678, 0.5981], ["N", 0.3322, 0.9954, 0.5977], ["N", 0.1656, 0.1616, 0.598], ["N", 0.3349, 0.4968, 0.599], ["N", 0.5013, 0.83, 0.5987], ["N", 0.4975, 0.3299, 0.5984], ["N", 0.674, 0.6695, 0.5989], ["N", 0.8318, 0.9997, 0.5971], ["N", 0.6633, 0.1633, 0.5978], ["N", 0.8373, 0.4983, 0.5975], ["N", 0.9987, 0.8334, 0.5989], ["N", 0.004, 0.3356, 0.5983], ["Ga", 0.1671, 0.6672, 0.5556], ["Ga", 0.3333, 0.9994, 0.5556], ["Ga", 0.1665, 0.1657, 0.5556], ["Ga", 0.3335, 0.4994, 0.556], ["Ga", 0.5006, 0.8333, 0.5559], ["Ga", 0.499, 0.3326, 0.5558], ["Ga", 0.6682, 0.6678, 0.556], ["Ga", 0.8331, 0.9995, 0.5552], ["Ga", 0.6657, 0.1657, 0.5554], ["Ga", 0.8342, 0.5001, 0.5552], ["Ga", 0.9997, 0.8337, 0.556], ["Ga", 0.0008, 0.3341, 0.5555], ["N", 0.0, 0.5, 0.5415], ["N", 0.1667, 0.8333, 0.5415], ["N", 0.0, 0.0, 0.5415], ["N", 0.1667, 0.3333, 0.5415], ["N", 0.3333, 0.6667, 0.5415], ["N", 0.3333, 0.1667, 0.5415], ["N", 0.5, 0.5, 0.5415], ["N", 0.6667, 0.8333, 0.5415], ["N", 0.5, 0.0, 0.5415], ["N", 0.6667, 0.3333, 0.5415], ["N", 0.8333, 0.6667, 0.5415], ["N", 0.8333, 0.1667, 0.5415], ["Ga", 0.0, 0.5, 0.4988], ["Ga", 0.1667, 0.8333, 0.4988], ["Ga", 0.0, 0.0, 0.4988], ["Ga", 0.1667, 0.3333, 0.4988], ["Ga", 0.3333, 0.6667, 0.4988], ["Ga", 0.3333, 0.1667, 0.4988], ["Ga", 0.5, 0.5, 0.4988], ["Ga", 0.6667, 0.8333, 0.4988], ["Ga", 0.5, 0.0, 0.4988], ["Ga", 0.6667, 0.3333, 0.4988], ["Ga", 0.8333, 0.6667, 0.4988], ["Ga", 0.8333, 0.1667, 0.4988], ["N", 0.1667, 0.6667, 0.4848], ["N", 0.3333, 1.0, 0.4848], ["N", 0.1667, 0.1667, 0.4848], ["N", 0.3333, 0.5, 0.4848], ["N", 0.5, 0.8333, 0.4848], ["N", 0.5, 0.3333, 0.4848], ["N", 0.6667, 0.6667, 0.4848], ["N", 0.8333, 1.0, 0.4848], ["N", 0.6667, 0.1667, 0.4848], ["N", 0.8333, 0.5, 0.4848], ["N", 0.0, 0.8333, 0.4848], ["N", 1.0, 0.3333, 0.4848], ["Ga", 0.1667, 0.6667, 0.4421], ["Ga", 0.3333, 1.0, 0.4421], ["Ga", 0.1667, 0.1667, 0.4421], ["Ga", 0.3333, 0.5, 0.4421], ["Ga", 0.5, 0.8333, 0.4421], ["Ga", 0.5, 0.3333, 0.4421], ["Ga", 0.6667, 0.6667, 0.4421], ["Ga", 0.8333, 1.0, 0.4421], ["Ga", 0.6667, 0.1667, 0.4421], ["Ga", 0.8333, 0.5, 0.4421], ["Ga", 0.0, 0.8333, 0.4421], ["Ga", 1.0, 0.3333, 0.4421], ["N", 0.0, 0.5, 0.4282], ["N", 0.1667, 0.8333, 0.4282], ["N", 0.0, 0.0, 0.4282], ["N", 0.1667, 0.3333, 0.4282], ["N", 0.3333, 0.6667, 0.4282], ["N", 0.3333, 0.1667, 0.4282], ["N", 0.5, 0.5, 0.4282], ["N", 0.6667, 0.8333, 0.4282], ["N", 0.5, 0.0, 0.4282], ["N", 0.6667, 0.3333, 0.4282], ["N", 0.8333, 0.6667, 0.4282], ["N", 0.8333, 0.1667, 0.4282], ["Ga", 0.0, 0.5, 0.3855], ["Ga", 0.1667, 0.8333, 0.3855], ["Ga", 0.0, 0.0, 0.3855], ["Ga", 0.1667, 0.3333, 0.3855], ["Ga", 0.3333, 0.6667, 0.3855], ["Ga", 0.3333, 0.1667, 0.3855], ["Ga", 0.5, 0.5, 0.3855], ["Ga", 0.6667, 0.8333, 0.3855], ["Ga", 0.5, 0.0, 0.3855], ["Ga", 0.6667, 0.3333, 0.3855], ["Ga", 0.8333, 0.6667, 0.3855], ["Ga", 0.8333, 0.1667, 0.3855], ["N", 0.1667, 0.6667, 0.3715], ["N", 0.3333, 1.0, 0.3715], ["N", 0.1667, 0.1667, 0.3715], ["N", 0.3333, 0.5, 0.3715], ["N", 0.5, 0.8333, 0.3715], ["N", 0.5, 0.3333, 0.3715], ["N", 0.6667, 0.6667, 0.3715], ["N", 0.8333, 1.0, 0.3715], ["N", 0.6667, 0.1667, 0.3715], ["N", 0.8333, 0.5, 0.3715], ["N", 0.0, 0.8333, 0.3715], ["N", 1.0, 0.3333, 0.3715], ["H", 0.3333, 1.0, 0.3493], ["H", 0.1667, 0.1667, 0.3493], ["H", 0.3333, 0.5, 0.3493], ["H", 0.5, 0.8333, 0.3493], ["H", 0.6667, 0.6667, 0.3493], ["H", 0.6667, 0.1667, 0.3493], ["H", 0.8333, 0.5, 0.3493], ["H", 0.0, 0.8333, 0.3493], ["H", 1.0, 0.3333, 0.3493], ["Ga", 0.9963, 0.4997, 0.997], ["Ga", 0.1655, 0.8385, 0.0014], ["Ga", 0.0023, 0.0023, 0.9995], ["Ga", 0.1612, 0.3304, 0.9982], ["Ga", 0.3363, 0.6699, 0.9973], ["Ga", 0.3313, 0.1694, 0.0044], ["Ga", 0.5089, 0.5061, 0.0002], ["Ga", 0.6679, 0.8334, 0.9989], ["Ga", 0.4984, 0.0014, 0.0019], ["Ga", 0.6661, 0.3349, 0.0016], ["Ga", 0.8381, 0.6699, 0.0019], ["Ga", 0.8248, 0.1709, 0.9973], ["N", 0.1668, 0.668, 0.0117], ["N", 0.3322, 0.001, 0.0157], ["N", 0.1619, 0.1688, 0.0152], ["N", 0.3339, 0.5007, 0.0114], ["N", 0.5004, 0.833, 0.0133], ["N", 0.5009, 0.3373, 0.0151], ["N", 0.6718, 0.6709, 0.0153], ["N", 0.8341, 0.0057, 0.0115], ["N", 0.6648, 0.1676, 0.0152], ["N", 0.8349, 0.5018, 0.0139], ["N", 0.0006, 0.8376, 0.0153], ["N", 0.9953, 0.3341, 0.0127], ["Ga", 0.1666, 0.6661, 0.0555], ["Ga", 0.3333, 0.9997, 0.0576], ["Ga", 0.1648, 0.1671, 0.0571], ["Ga", 0.3331, 0.4998, 0.0553], ["Ga", 0.5, 0.8325, 0.0561], ["Ga", 0.5008, 0.3347, 0.0572], ["Ga", 0.6674, 0.6674, 0.057], ["Ga", 0.8335, 0.0013, 0.0553], ["Ga", 0.6672, 0.1667, 0.057], ["Ga", 0.8343, 0.5004, 0.0565], ["Ga", 0.0001, 0.8344, 0.0573], ["Ga", 0.9988, 0.3332, 0.0555], ["N", 0.0, 0.5, 0.0706], ["N", 0.1667, 0.8333, 0.0706], ["N", 0.0, 0.0, 0.0706], ["N", 0.1667, 0.3333, 0.0706], ["N", 0.3333, 0.6667, 0.0706], ["N", 0.3333, 0.1667, 0.0706], ["N", 0.5, 0.5, 0.0706], ["N", 0.6667, 0.8333, 0.0706], ["N", 0.5, 0.0, 0.0706], ["N", 0.6667, 0.3333, 0.0706], ["N", 0.8333, 0.6667, 0.0706], ["N", 0.8333, 0.1667, 0.0706], ["Ga", 0.0, 0.5, 0.1133], ["Ga", 0.1667, 0.8333, 0.1133], ["Ga", 0.0, 0.0, 0.1133], ["Ga", 0.1667, 0.3333, 0.1133], ["Ga", 0.3333, 0.6667, 0.1133], ["Ga", 0.3333, 0.1667, 0.1133], ["Ga", 0.5, 0.5, 0.1133], ["Ga", 0.6667, 0.8333, 0.1133], ["Ga", 0.5, 0.0, 0.1133], ["Ga", 0.6667, 0.3333, 0.1133], ["Ga", 0.8333, 0.6667, 0.1133], ["Ga", 0.8333, 0.1667, 0.1133], ["N", 0.1667, 0.6667, 0.1273], ["N", 0.3333, 1.0, 0.1273], ["N", 0.1667, 0.1667, 0.1273], ["N", 0.3333, 0.5, 0.1273], ["N", 0.5, 0.8333, 0.1273], ["N", 0.5, 0.3333, 0.1273], ["N", 0.6667, 0.6667, 0.1273], ["N", 0.8333, 1.0, 0.1273], ["N", 0.6667, 0.1667, 0.1273], ["N", 0.8333, 0.5, 0.1273], ["N", 0.0, 0.8333, 0.1273], ["N", 1.0, 0.3333, 0.1273], ["Ga", 0.1667, 0.6667, 0.17], ["Ga", 0.3333, 1.0, 0.17], ["Ga", 0.1667, 0.1667, 0.17], ["Ga", 0.3333, 0.5, 0.17], ["Ga", 0.5, 0.8333, 0.17], ["Ga", 0.5, 0.3333, 0.17], ["Ga", 0.6667, 0.6667, 0.17], ["Ga", 0.8333, 1.0, 0.17], ["Ga", 0.6667, 0.1667, 0.17], ["Ga", 0.8333, 0.5, 0.17], ["Ga", 0.0, 0.8333, 0.17], ["Ga", 1.0, 0.3333, 0.17], ["N", 0.0, 0.5, 0.184], ["N", 0.1667, 0.8333, 0.184], ["N", 0.0, 0.0, 0.184], ["N", 0.1667, 0.3333, 0.184], ["N", 0.3333, 0.6667, 0.184], ["N", 0.3333, 0.1667, 0.184], ["N", 0.5, 0.5, 0.184], ["N", 0.6667, 0.8333, 0.184], ["N", 0.5, 0.0, 0.184], ["N", 0.6667, 0.3333, 0.184], ["N", 0.8333, 0.6667, 0.184], ["N", 0.8333, 0.1667, 0.184], ["Ga", 0.0, 0.5, 0.2267], ["Ga", 0.1667, 0.8333, 0.2267], ["Ga", 0.0, 0.0, 0.2267], ["Ga", 0.1667, 0.3333, 0.2267], ["Ga", 0.3333, 0.6667, 0.2267], ["Ga", 0.3333, 0.1667, 0.2267], ["Ga", 0.5, 0.5, 0.2267], ["Ga", 0.6667, 0.8333, 0.2267], ["Ga", 0.5, 0.0, 0.2267], ["Ga", 0.6667, 0.3333, 0.2267], ["Ga", 0.8333, 0.6667, 0.2267], ["Ga", 0.8333, 0.1667, 0.2267], ["N", 0.1667, 0.6667, 0.2406], ["N", 0.3333, 1.0, 0.2406], ["N", 0.1667, 0.1667, 0.2406], ["N", 0.3333, 0.5, 0.2406], ["N", 0.5, 0.8333, 0.2406], ["N", 0.5, 0.3333, 0.2406], ["N", 0.6667, 0.6667, 0.2406], ["N", 0.8333, 1.0, 0.2406], ["N", 0.6667, 0.1667, 0.2406], ["N", 0.8333, 0.5, 0.2406], ["N", 0.0, 0.8333, 0.2406], ["N", 1.0, 0.3333, 0.2406], ["H", 0.3333, 1.0, 0.2629], ["H", 0.1667, 0.1667, 0.2629], ["H", 0.3333, 0.5, 0.2629], ["H", 0.5, 0.8333, 0.2629], ["H", 0.6667, 0.6667, 0.2629], ["H", 0.6667, 0.1667, 0.2629], ["H", 0.8333, 0.5, 0.2629], ["H", 0.0, 0.8333, 0.2629], ["H", 1.0, 0.3333, 0.2629], ["O", 0.2693, 0.0485, 0.9177], ["Y", 0.4752, 0.3114, 0.9371], ["Y", 0.4693, 0.8248, 0.6859], ["O", 0.0258, 0.9969, 0.9582], ["O", 0.3424, 0.7786, 0.7278], ["O", 0.7189, 0.6821, 0.9168], ["O", 0.6103, 0.9723, 0.8511], ["O", 0.3803, 0.7383, 0.8156], ["O", 0.836, 0.8553, 0.811], ["O", 0.5592, 0.0216, 0.7091], ["O", 0.5836, 0.2153, 0.8231], ["Y", 0.6089, 0.8887, 0.8063], ["Y", 0.8833, 0.327, 0.7786], ["O", 0.9928, 0.7231, 0.8151], ["Y", 0.1468, 0.5882, 0.7352], ["O", 0.7541, 0.242, 0.8679], ["O", 0.8605, 0.4221, 0.8242], ["Be", 0.4477, 0.3073, 0.7379], ["O", 0.462, 0.9126, 0.8963], ["Y", 0.3356, 0.719, 0.8649], ["Be", 0.5945, 0.1165, 0.8011], ["O", 0.2703, 0.9864, 0.7001], ["O", 0.4012, 0.4346, 0.9118], ["Y", 0.4835, 0.5873, 0.7471], ["O", 0.0429, 0.9338, 0.8499], ["Y", 0.9565, 0.143, 0.9328], ["O", 0.1571, 0.8723, 0.9614], ["Be", 0.7015, 0.3602, 0.7203], ["Be", 0.2027, 0.0995, 0.8946], ["Be", 0.199, 0.0402, 0.9494], ["O", 0.2717, 0.9095, 0.8515], ["Y", 0.9918, 0.3475, 0.8555], ["Y", 0.3571, 0.4612, 0.6786], ["O", 0.901, 0.1148, 0.8504], ["O", 0.6324, 0.7523, 0.7747], ["Be", 0.9128, 0.7922, 0.8311], ["Y", 0.4453, 0.2763, 0.7998], ["Y", 0.4025, 0.4052, 0.8655], ["O", 0.81, 0.0559, 0.6979], ["O", 0.1901, 0.6848, 0.9026], ["O", 0.2469, 0.4756, 0.8599], ["Y", 0.5068, 0.1053, 0.8724], ["O", 0.8388, 0.1638, 0.6498], ["O", 0.6745, 0.3443, 0.6503], ["O", 0.0316, 0.5282, 0.6533], ["Y", 0.7177, 0.697, 0.6818], ["O", 0.3303, 0.1813, 0.7592], ["O", 0.7115, 0.4935, 0.6995], ["Be", 0.7157, 0.3334, 0.8426], ["O", 0.0445, 0.5905, 0.7809], ["Y", 0.5121, 0.6562, 0.9267], ["O", 0.5287, 0.2425, 0.7228], ["Be", 0.002, 0.8383, 0.9486], ["O", 0.8853, 0.8665, 0.7082], ["O", 0.7256, 0.1124, 0.7915], ["Y", 0.2457, 0.8389, 0.8052], ["Be", 0.7174, 0.5052, 0.7604], ["O", 0.8455, 0.5441, 0.8987], ["O", 0.052, 0.3099, 0.8074], ["Y", 0.9622, 0.3072, 0.6871], ["O", 0.8317, 0.697, 0.8588], ["O", 0.5656, 0.525, 0.9612], ["O", 0.76, 0.2701, 0.702], ["Y", 0.0662, 0.8561, 0.7208], ["O", 0.8245, 0.663, 0.7695], ["Be", 0.9221, 0.0185, 0.7056], ["O", 0.5227, 0.6645, 0.7022], ["Be", 0.7507, 0.547, 0.872], ["O", 0.0635, 0.0745, 0.7685], ["O", 0.0722, 0.155, 0.7009], ["O", 0.1775, 0.8992, 0.7629], ["O", 0.4938, 0.0122, 0.9622], ["O", 0.3132, 0.1741, 0.9652], ["Y", 0.1601, 0.2694, 0.7438], ["O", 0.0411, 0.6683, 0.7021], ["Be", 0.2425, 0.972, 0.6668], ["O", 0.002, 0.3362, 0.7382], ["O", 0.1664, 0.3033, 0.6527], ["Y", 0.0132, 0.0808, 0.8152], ["Be", 0.8165, 0.0195, 0.6613], ["Y", 0.8734, 0.899, 0.8841], ["Be", 0.9553, 0.6694, 0.7833], ["Be", 0.7615, 0.089, 0.8655], ["O", 0.1793, 0.4967, 0.6945], ["O", 0.9887, 0.3332, 0.9055], ["O", 0.2327, 0.0687, 0.8102], ["O", 0.6726, 0.7981, 0.9602], ["O", 0.5827, 0.1955, 0.9164], ["O", 0.7687, 0.405, 0.7527], ["Y", 0.1531, 0.4985, 0.9323], ["Be", 0.0202, 0.6711, 0.6674], ["O", 0.863, 0.699, 0.9611], ["O", 0.3403, 0.6773, 0.9555], ["O", 0.9864, 0.4923, 0.9565], ["O", 0.3149, 0.124, 0.6524], ["O", 0.324, 0.6493, 0.6527], ["Y", 0.2546, 0.5034, 0.8098], ["Be", 0.2149, 0.0241, 0.8445], ["O", 0.3866, 0.4146, 0.8171], ["O", 0.7504, 0.9993, 0.8968], ["O", 0.1427, 0.8243, 0.653], ["O", 0.4779, 0.9817, 0.6525], ["Be", 0.6168, 0.15, 0.9502], ["Be", 0.7135, 0.1141, 0.7067], ["Be", 0.1929, 0.0506, 0.7747], ["O", 0.6278, 0.4103, 0.8601], ["O", 0.2715, 0.5021, 0.7615], ["Be", 0.9923, 0.5717, 0.8192], ["O", 0.0616, 0.0913, 0.8998], ["O", 0.9881, 0.8092, 0.9135], ["O", 0.784, 0.1682, 0.9562], ["Be", 0.7487, 0.4792, 0.6681], ["O", 0.4591, 0.9957, 0.7877], ["O", 0.5545, 0.4389, 0.7625], ["Be", 0.8498, 0.6653, 0.9184], ["Y", 0.8118, 0.3547, 0.9219], ["Y", 0.4028, 0.0086, 0.7402], ["O", 0.3687, 0.376, 0.7204], ["Y", 0.522, 0.1723, 0.6777], ["Be", 0.0958, 0.1532, 0.6669], ["Y", 0.0556, 0.738, 0.8739], ["O", 0.8551, 0.6339, 0.6537], ["O", 0.5372, 0.5262, 0.6517], ["O", 0.1103, 0.6031, 0.8416], ["O", 0.6889, 0.8616, 0.6539], ["Be", 0.7693, 0.7592, 0.7837], ["Be", 0.7172, 0.6842, 0.9527], ["Be", 0.5932, 0.8987, 0.8845], ["Y", 0.3245, 0.875, 0.9327], ["O", 0.3018, 0.1645, 0.866], ["Be", 0.1776, 0.5714, 0.6664], ["O", 0.6534, 0.3107, 0.962], ["O", 0.5265, 0.7287, 0.8818], ["O", 0.9747, 0.0213, 0.6524], ["O", 0.1261, 0.3167, 0.9585]]}, "definitions": "The barrier for holes is the channel's valence edge less the insulator's, and that for electrons is the insulator's conduction edge less the channel's. By our own rule, the glass's valence edge passes over one filled level for every 20 anions, which in oxides usually puts it 0.2 to 0.7 eV under the highest, and with nitrogen can put it further. Its conduction edge passes over up to as many empty levels that are spread over fewer than ten atoms.", "run_times": ["r²SCAN and HSE06 on the channel's crystal (4 atoms): 11 s on 16 vCPUs (Intel Xeon).", "melt, quench and vibrations of the glass with PET-MAD, 6 runs (117 atoms): 1,626 to 2,444 s each on 4 vCPUs (AMD EPYC).", "r²SCAN relaxation of the glass in the DFT code, 6 runs (117 atoms): 111 to 686 s each on 16 vCPUs (AMD EPYC, Intel Xeon).", "levels of the glass in the DFT code, once with HSE06 and twice with dielectric-dependent PBE0, 6 runs (117 atoms): 167 to 436 s each on 16 vCPUs (AMD EPYC, Intel Xeon).", "melt and quench of the insulator on the channel with PET-MAD, 10 runs (303 atoms): 709 to 1,813 s each on 16 vCPUs (AMD EPYC, Intel Xeon).", "r²SCAN relaxation of the stack in the DFT code, 10 runs (393 atoms): 286 to 1,005 s each on 16 vCPUs (AMD EPYC, Intel Xeon)."]}